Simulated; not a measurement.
{"subject": "A step of wet etching: the Si–H bond of Si(OH)–H on an edge of a ten-atom cage cut from silicon and capped with H, as on a (100) face, attacked in water by H₂O₂ with HF, as an oxidant, with 3 further water molecules", "context": "The cluster is a free molecule that stands for one site of silicon, with no lattice to hold it. The etchant is met in mixtures of HF and H₂O₂. Clusters and etchants are crossed systematically, so this needn't be a workable etch, and one step's rate isn't a film's etch rate.", "cluster_smiles": "O[Si:1]1([H:2])[SiH]2[SiH2][SiH]3[SiH2][SiH]([SiH2]2)[SiH2][SiH]1[SiH2]3", "etchant_smiles": "[OH:3][OH:4].F", "numbered_atoms": "1 is the centre, 2 leaves it, and 3 or an atom like it attacks, and parts from 4. Protons on N, O, S and halogens are free to move, so the names are of the starting forms.", "total_charge": 0, "method": {"search": "A learned potential (OrbMol-v2), with a correction for the solvent that we fitted to DFT, searched at random for the complexes, intermediates and saddles, with protons passing directly or by way of the other molecules. It kept only paths on which the named etchant breaks the named bond, though a water may bind the centre too, and which leave the cluster's other bonds whole. So an attack by another of the molecules, on another bond or on a capping group may be faster. Most of that search ran on a quicker network that we taught to copy the potential, which then refined the lowest. All structures are closed shells, so no path by way of radicals, or of the solid's own electrons and holes, was searched.", "structures_and_vibrations": "B3LYP-D4 in PySCF, in a C-PCM continuum of water with SMD's radii (but at least 2 Å for metals), then converged the lowest candidates, followed each saddle downhill to both its ends by relaxations in short steps, and gave the vibrations, by differences of its forces. Its basis is def2-SVP on H to F, and def2-TZVP on heavier atoms without the main groups' f functions, with diffuse functions on N, chalcogens and halogens. Every structure, vibration and energy here is from DFT or beyond. ", "energies": "Final energies are single points by PySCF, in the def2-TZVPD basis with density fitting, in SMD's continuum of water at 25 °C, with SMD18's radii for Br and I and at least 2 Å for each metal. Elements past Kr have def2's scalar-relativistic core potentials, and there is no other relativity, no spin–orbit coupling and no counterpoise correction. The second continuum is C-PCM, with 1.2 times the van der Waals radii (1.32 Å for H, and at least 2.4 Å for metals) and no surface tensions. The values in a vacuum are on the same structures. There most ions with two or more negative charges don't bind their last electrons, which only the basis holds in. CCSD(T) is a composite estimate of its basis limit in a vacuum, with ωB97M-V's solvation energy added: Hartree–Fock in quadruple zeta, MP2's correlation extrapolated from triple and quadruple zeta (both by PySCF), and Psi4's DLPNO-CCSD(T) less its local MP2 in triple zeta, with its normal cut-offs, but for a tight one on pairs and looser ones on triples. The bases are jun-cc-pV(n+d)Z for H, B to F and Al to Cl, cc-pwCVnZ for the d block, and aug-cc-pwCVnZ less its highest diffuse shell for the heavier p block, with core potentials from Cu on. The d block's outer cores and the heavier p block's d shells are correlated, and other cores are frozen. On 14 small reactions of ours, the local approximation was 0.014 eV (0.6% of their mean size) from canonical CCSD(T) on average, and at most 0.04 eV (3%), and bound every complex a little too weakly.", "charges_and_bond_orders": "Charges, Wiberg's bond orders (both in intrinsic atomic orbitals) and frontier levels are ωB97M-V's in SMD. Atoms are numbered by their lines in that point's own structure, and angles are in degrees.", "free_energies": "A free energy adds to each method's energy the zero-point and thermal terms of a rigid rotor and harmonic oscillator, with Grimme's free-rotor entropy for soft modes, at 1 mol/L. Each state is the lowest arrangement that was found for it, with no symmetry number or entropy of conformers, so values are for one bond. Changes of conformer and of hydrogen bonds, the moves of protons away from an intermediate's centre or within the reactants' and products' complexes, and a metal's uptake of water are all taken to be fast.", "barriers_and_rates": "The barrier is the largest rise in free energy along the path, from the separate reactants, their complex, or any intermediate that is reached before that rise's top. B3LYP-D4, with estimated thermal terms, judges which minima off the path are so reached. But where such a minimum seemed deep enough to raise the barrier, and its way in lay within about 30 kJ/mol of that top, ωB97M-V at 25 °C settles it for all methods. Every method's barrier is along the path that is lowest by ωB97M-V, which needn't be its own lowest. Rates are Eyring's, with no tunnelling or recrossing. The continuum is that of pure water at 25 °C at every temperature, which is a rough stand-in for a hot or concentrated bath, and its own entropy is counted in the energy. Bringing molecules together costs a gas's entropy here, so a barrier from the separate reactants probably grows too fast with temperature, by roughly 15 kJ/mol in 100 K, and these rates give no reliable activation energy."}, "known_errors": "These calculations missed their check against measurements, in every method. On 31 measured rates of molecules in water, ωB97M-V's barriers are 13 kJ/mol (17%) off on average, which is over a hundredfold in rate. It orders 49 of 53 clearly different pairs of molecules' rates rightly, but its differences are about as far off as the measured ones are large. Against 19 etch rates of Si, Ge and their compounds, each taken as one site's barrier, it's 27 kJ/mol (30%) off, and orders only 16 of 21 clear pairs rightly, so it doesn't predict selectivities. Its 22 activation energies are 30 kJ/mol (51%) too low on average. No molecule tested an oxidation, fluoride's attack on Si, or any bond of Si or Ge but Si–O, and nothing tested HfO₂, ZrO₂, a low-k film or any III–V compound but AlN. For Si–Si and Si–H bonds, ωB97M-V's barriers are 4 kJ/mol (5%) off on average against five etch rates of silicon, in baths with no oxidant. In our oxidations by peroxides, ωB97M-V is on average 14 kJ/mol (about 12% of the barrier) above CCSD(T) at 100 highest saddles whose O–O is over 1.7 Å, by up to 49, but on average level with it at 292 shorter ones. So a barrier with a long O–O is probably too high, and its choice between two mechanisms with unlike O–O lengths is unreliable. The products' complex is the lowest oxidised form that was found, which may lie further steps beyond the last saddle. In our own tests, three new searches in place of the one, with an earlier and less thorough way of following them up, moved 102 barriers by 4 kJ/mol (6%) on average, 13 of them by over 10, and by at most 26. Converging and vibrating the structures again in a triple-zeta basis on every atom moved 21 smaller cases' barriers by 1.2 kJ/mol (1.4%) on average, and by at most 4. The forces leave out the grid's response. Adding it, on a finer grid, moved 34 structures' free energies by 0.3 kJ/mol on average (0.4% of a typical barrier), and by at most 3.", "separate_reactants": {"about": "The zero of every level is the cluster alone at 1 mol/L, and the etchant together with its waters at 1 mol/L, each in the continuum. That leaves out the coming together of HF and H₂O₂ from a dilute bath, whose free energy is +10 kJ/mol by ωB97M-V at 1 mol/L, from three waters round each.", "cluster": {"centre": "Si2", "centre's_charge": 0.74, "centre's_neighbours": [{"atoms": "Si2–H13", "group": "H, which leaves", "length_ang": 1.492, "bond_order": 0.9, "charge": -0.15}, {"atoms": "Si2–O1", "group": "OH", "length_ang": 1.675, "bond_order": 0.75, "charge": -0.9, "hydrogen_bonds_accepted": 0, "angle_from_the_leaving_atom": 110}, {"atoms": "Si2–Si3", "group": "SiH(Si)(Si)", "length_ang": 2.344, "bond_order": 0.97, "charge": 0.01, "angle_from_the_leaving_atom": 110}, {"atoms": "Si2–Si10", "group": "SiH(Si)(Si)", "length_ang": 2.351, "bond_order": 0.94, "charge": -0.02, "angle_from_the_leaving_atom": 109}], "highest_filled_eV": -9.195, "lowest_empty_eV": 0.374}, "etchant_with_its_waters": {"molecules": "H₂O₂ + HF + 3 H₂O", "highest_filled_eV": -10.851}}, "mechanism": "oxidation in several steps", "lowest_path_found": [{"point": "the reactants' complex", "molecules": "Si₁₀H₁₆O + H₂O₂ + HF + 3 H₂O", "free_energy_at_25_C_kJ_per_mol": {"ωB97M-V": 23.8, "ωB97M-V in C-PCM": 26.1}, "energy_without_thermal_terms_by_ωB97M-V_kJ_per_mol": -36.9, "centre": "Si2", "centre's_charge": 0.72, "centre's_neighbours": [{"atoms": "Si2–H3", "group": "H, which leaves", "length_ang": 1.491, "bond_order": 0.92, "charge": -0.14}, {"atoms": "Si2–O1", "group": "OH", "length_ang": 1.678, "bond_order": 0.73, "charge": -0.86, "hydrogen_bonds_accepted": 2, "angle_from_the_leaving_atom": 109}, {"atoms": "Si2–Si4", "group": "SiH(Si)(Si)", "length_ang": 2.35, "bond_order": 0.95, "charge": -0.01, "angle_from_the_leaving_atom": 110}, {"atoms": "Si2–Si11", "group": "SiH(Si)(Si)", "length_ang": 2.344, "bond_order": 0.97, "charge": 0.0, "angle_from_the_leaving_atom": 111}]}, {"point": "saddle 1", "what": "Between the two ends of its descents, Si2–O13 forms, H41 moves from O13 to O18 and H42 moves from O18 to O17.", "unstable_mode_per_cm": "499i", "that_mode_mostly_changes": ["O18–H42", "O17–H42"], "free_energy_at_25_C_kJ_per_mol": {"ωB97M-V": 71.1, "r²SCAN-D4": 63.7, "ωB97M-V in C-PCM": 79.3}, "energy_without_thermal_terms_by_ωB97M-V_kJ_per_mol": 15.9, "centre": "Si2", "centre's_charge": 0.74, "centre's_neighbours": [{"atoms": "Si2–H3", "group": "H, which leaves", "length_ang": 1.493, "bond_order": 0.89, "charge": -0.17}, {"atoms": "Si2–O1", "group": "OH", "length_ang": 1.848, "bond_order": 0.47, "charge": -0.84, "hydrogen_bonds_accepted": 1, "angle_from_the_leaving_atom": 91}, {"atoms": "Si2–Si4", "group": "SiH(Si)(Si)", "length_ang": 2.371, "bond_order": 0.91, "charge": -0.01, "angle_from_the_leaving_atom": 129}, {"atoms": "Si2–Si11", "group": "SiH(Si)(Si)", "length_ang": 2.358, "bond_order": 0.94, "charge": 0.01, "angle_from_the_leaving_atom": 120}, {"atoms": "Si2–O13", "group": "O(O)", "length_ang": 1.914, "bond_order": 0.42, "charge": -0.51, "hydrogen_bonds_accepted": 1, "angle_from_the_leaving_atom": 87}], "other_changing_bonds": [{"atoms": "O13–H41", "length_ang": 1.567, "bond_order": 0.17}, {"atoms": "O17–H42", "length_ang": 1.188, "bond_order": 0.44}, {"atoms": "O18–H41", "length_ang": 1.022, "bond_order": 0.67}, {"atoms": "O18–H42", "length_ang": 1.229, "bond_order": 0.4}]}, {"point": "intermediate 1", "what": "an adduct", "molecules": "Si₁₀H₁₇O₃⁻ + HF + H₃O⁺ + 2 H₂O", "free_energy_at_25_C_kJ_per_mol": {"ωB97M-V": 60.5, "r²SCAN-D4": 58.8, "ωB97M-V in C-PCM": 69.3}, "energy_without_thermal_terms_by_ωB97M-V_kJ_per_mol": 15.2, "centre": "Si2", "centre's_charge": 0.74, "centre's_neighbours": [{"atoms": "Si2–H3", "group": "H, which leaves", "length_ang": 1.489, "bond_order": 0.89, "charge": -0.16}, {"atoms": "Si2–O1", "group": "OH", "length_ang": 1.827, "bond_order": 0.49, "charge": -0.84, "hydrogen_bonds_accepted": 1, "angle_from_the_leaving_atom": 87}, {"atoms": "Si2–Si4", "group": "SiH(Si)(Si)", "length_ang": 2.37, "bond_order": 0.91, "charge": -0.01, "angle_from_the_leaving_atom": 127}, {"atoms": "Si2–Si11", "group": "SiH(Si)(Si)", "length_ang": 2.358, "bond_order": 0.94, "charge": 0.01, "angle_from_the_leaving_atom": 122}, {"atoms": "Si2–O13", "group": "O(O)", "length_ang": 1.95, "bond_order": 0.39, "charge": -0.49, "hydrogen_bonds_accepted": 1, "angle_from_the_leaving_atom": 85}]}, {"point": "saddle 2", "what": "Between the two ends of its descents, H3–O14 forms, Si2–H3 breaks, O13–O14 breaks, H41 moves from O18 to F15 and H42 moves from F15 to O13.", "unstable_mode_per_cm": "622i", "that_mode_mostly_changes": ["H3–O14", "F15–H42", "O13–H42", "O13–O14"], "free_energy_at_25_C_kJ_per_mol": {"ωB97M-V": 106.6, "r²SCAN-D4": 61.8, "ωB97M-V in C-PCM": 114.2}, "energy_without_thermal_terms_by_ωB97M-V_kJ_per_mol": 58.7, "centre": "Si2", "centre's_charge": 0.86, "centre's_neighbours": [{"atoms": "Si2–H3", "group": "H, which leaves", "length_ang": 1.582, "bond_order": 0.63, "charge": -0.19}, {"atoms": "Si2–O1", "group": "OH", "length_ang": 1.781, "bond_order": 0.53, "charge": -0.85, "hydrogen_bonds_accepted": 2, "angle_from_the_leaving_atom": 158}, {"atoms": "Si2–Si4", "group": "SiH(Si)(Si)", "length_ang": 2.368, "bond_order": 0.9, "charge": -0.03, "angle_from_the_leaving_atom": 92}, {"atoms": "Si2–Si11", "group": "SiH(Si)(Si)", "length_ang": 2.354, "bond_order": 0.91, "charge": -0.02, "angle_from_the_leaving_atom": 94}, {"atoms": "Si2–O14", "group": "O(O)", "length_ang": 1.75, "bond_order": 0.6, "charge": -0.53, "hydrogen_bonds_accepted": 0, "angle_from_the_leaving_atom": 67}], "other_changing_bonds": [{"atoms": "H3–O14", "length_ang": 1.844, "bond_order": 0.14}, {"atoms": "O13–O14", "length_ang": 1.61, "bond_order": 0.8}, {"atoms": "O13–H42", "length_ang": 1.166, "bond_order": 0.46}, {"atoms": "F15–H41", "length_ang": 1.474, "bond_order": 0.17}, {"atoms": "F15–H42", "length_ang": 1.184, "bond_order": 0.37}, {"atoms": "O18–H41", "length_ang": 1.023, "bond_order": 0.65}]}, {"point": "the products' complex", "molecules": "Si₁₀H₁₆O₂ + HF + 4 H₂O", "free_energy_at_25_C_kJ_per_mol": {"ωB97M-V": -421.9, "r²SCAN-D4": -425.0, "ωB97M-V in C-PCM": -423.9}, "energy_without_thermal_terms_by_ωB97M-V_kJ_per_mol": -477.5, "centre": "Si2", "centre's_charge": 1.12, "centre's_neighbours": [{"atoms": "Si2–H3", "group": "H(O), which leaves", "length_ang": 2.316, "bond_order": 0, "charge": 0.43}, {"atoms": "Si2–O1", "group": "OH", "length_ang": 1.648, "bond_order": 0.79, "charge": -0.88, "hydrogen_bonds_accepted": 1}, {"atoms": "Si2–Si4", "group": "SiH(Si)(Si)", "length_ang": 2.355, "bond_order": 0.91, "charge": -0.05}, {"atoms": "Si2–Si11", "group": "SiH(Si)(Si)", "length_ang": 2.35, "bond_order": 0.92, "charge": -0.03}, {"atoms": "Si2–O14", "group": "OH", "length_ang": 1.676, "bond_order": 0.69, "charge": -0.87, "hydrogen_bonds_accepted": 1}]}], "barrier": {"at_25_C_kJ_per_mol": {"ωB97M-V": 106.6, "PBE0-D3(BJ)": 86.2, "r²SCAN-D4": 63.7, "LC-ωPBE-D3(BJ)": 115.4, "ωB97M-V in C-PCM": 114.2}, "range_over_the_methods_kJ_per_mol": 51.7, "that_range_as_percent_of_ωB97M-V's_barrier": 49, "by_ωB97M-V_it_runs": "from the separate reactants to saddle 2", "its_parts_by_ωB97M-V_kJ_per_mol": {"energy_in_a_vacuum": 68.1, "the_continuum": -9.3, "zero_point_energy": -7.2, "thermal_enthalpy": -0.4, "minus_T_times_entropy": 55.4}, "the_same_rise_by_the_structures'_B3LYP-D4_kJ_per_mol": 101.2}, "rates": [{"celsius": 25, "barrier_by_ωB97M-V_kJ_per_mol": 106.6, "log10_of_the_rate_per_second_with_1_mol_per_L_of_etchant_with_its_parts_together": {"ωB97M-V": -5.9, "PBE0-D3(BJ)": -2.3, "r²SCAN-D4": 1.6, "LC-ωPBE-D3(BJ)": -7.4, "ωB97M-V in C-PCM": -7.2}}, {"celsius": 80, "barrier_by_ωB97M-V_kJ_per_mol": 117.5, "log10_of_the_rate_per_second_with_1_mol_per_L_of_etchant_with_its_parts_together": {"ωB97M-V": -4.5, "PBE0-D3(BJ)": -1.5, "r²SCAN-D4": 1.7, "LC-ωPBE-D3(BJ)": -5.8, "ωB97M-V in C-PCM": -5.6}}], "another_path": {"mechanism": "oxidation in one step", "points": ["the reactants' complex", {"point": "saddle 3", "what": "Between the two ends of its descents, Si2–O14 forms, H3–O14 forms, Si2–H3 breaks, O13–O14 breaks, H36 moves from F15 to O13 and H38 moves from O14 to O16.", "unstable_mode_per_cm": "909i", "that_mode_mostly_changes": ["H3–O14", "Si2–H3"], "free_energy_at_25_C_kJ_per_mol": {"ωB97M-V": 139.3, "r²SCAN-D4": 70.9, "ωB97M-V in C-PCM": 137.6}, "energy_without_thermal_terms_by_ωB97M-V_kJ_per_mol": 97.7, "centre": "Si2", "centre's_charge": 0.75, "centre's_neighbours": [{"atoms": "Si2–H3", "group": "H, which leaves", "length_ang": 1.586, "bond_order": 0.62, "charge": -0.04}, {"atoms": "Si2–O1", "group": "OH", "length_ang": 1.651, "bond_order": 0.8, "charge": -0.88, "hydrogen_bonds_accepted": 1, "angle_from_the_leaving_atom": 109}, {"atoms": "Si2–Si4", "group": "SiH(Si)(Si)", "length_ang": 2.347, "bond_order": 0.94, "charge": 0.01, "angle_from_the_leaving_atom": 104}, {"atoms": "Si2–Si11", "group": "SiH(Si)(Si)", "length_ang": 2.341, "bond_order": 0.96, "charge": 0.01, "angle_from_the_leaving_atom": 108}, {"atoms": "Si2–O14", "group": "OH(O)", "length_ang": 2.82, "bond_order": 0.1, "charge": -0.43, "hydrogen_bonds_accepted": 0, "angle_from_the_leaving_atom": 20}], "other_changing_bonds": [{"atoms": "H3–O14", "length_ang": 1.428, "bond_order": 0.26}, {"atoms": "O13–O14", "length_ang": 1.748, "bond_order": 0.66}, {"atoms": "O13–H36", "length_ang": 1.3, "bond_order": 0.34}, {"atoms": "F15–H36", "length_ang": 1.071, "bond_order": 0.48}]}, "the products' complex"], "barrier_at_25_C_kJ_per_mol": {"ωB97M-V": 139.3, "PBE0-D3(BJ)": 107.4, "r²SCAN-D4": 70.9, "LC-ωPBE-D3(BJ)": 156.4, "ωB97M-V in C-PCM": 137.6}}, "net_reaction": {"about": "That bond's reaction with the neutral reagent, between separate molecules in the continuum with no explicit water, each at 1 mol/L but for water, which is pure. The path's own products may differ from these, as by taking up water. Against eight measured equilibria, ωB97M-V's net reactions are 28 kJ/mol (109%) too favourable for the four in which HF replaces a borate's OH, and 6 (47%) off on average for the rest.", "smiles": "OO + O[SiH]1[SiH]2[SiH2][SiH]3[SiH2][SiH]([SiH2]2)[SiH2][SiH]1[SiH2]3 >> O + O[Si]1(O)[SiH]2[SiH2][SiH]3[SiH2][SiH]([SiH2]2)[SiH2][SiH]1[SiH2]3", "free_energy_at_25_C_kJ_per_mol": {"ωB97M-V": -432.5, "r²SCAN-D4": -428.2, "CCSD(T)": -441.9, "ωB97M-V in C-PCM": -430.0}, "energy_without_thermal_terms_by_ωB97M-V_kJ_per_mol": -449.6}, "other_saddles_or_held_points": {"about": "These are the structures' own B3LYP-D4 energies, with no thermal terms, above the reactants' complex. None is on the paths above.", "list": [{"between": ["the reactants' complex", "an adduct"], "is_a_saddle": true, "energy_kJ_per_mol": 57.0, "changing_bonds_ang": ["O–H 1.31", "Si–O 2.02", "O–H 1.26", "F–H 1.06", "O–H 1.16"]}, {"between": ["the products' complex", "an adduct"], "is_a_saddle": true, "energy_kJ_per_mol": 91.0, "changing_bonds_ang": ["Si–H 1.59", "H–O 1.76", "O–O 1.68", "O–H 1.33", "F–H 1.05"]}]}, "starts_in_the_search": 7926, "series": ["Si–H on cages cut from silicon, in which what changes is the site", "Si(OH)–H on an edge of a ten-atom cage cut from silicon and capped with H, as on a (100) face with each etchant"], "structures_ang": {"the separate cluster": ["O -1.976 -3.058 0.695", "Si -0.884 -2.355 -0.363", "Si 1.015 -1.841 0.912", "Si 2.613 -0.806 -0.463", "Si 1.733 1.164 -1.385", "Si 1.101 2.618 0.346", "Si -0.516 1.591 1.704", "Si 0.389 -0.368 2.629", "Si -2.395 1.059 0.401", "Si -1.772 -0.402 -1.326", "Si -0.151 0.630 -2.676", "H -2.850 -3.300 0.350", "H -0.534 -3.320 -1.445", "H 1.585 -3.091 1.494", "H 3.022 -1.736 -1.552", "H 3.824 -0.490 0.345", "H 2.763 1.818 -2.243", "H 0.550 3.876 -0.231", "H 2.293 2.974 1.164", "H -0.912 2.523 2.800", "H 1.577 -0.027 3.460", "H -0.615 -1.022 3.514", "H -2.979 2.306 -0.166", "H -3.434 0.418 1.254", "H -2.968 -0.747 -2.151", "H -0.719 1.867 -3.280", "H 0.240 -0.282 -3.787"], "the reactants' complex": ["O -0.717 0.398 -1.456", "Si -1.217 0.616 0.131", "H -2.564 1.255 0.123", "Si -1.323 -1.443 1.259", "Si 0.784 -2.473 1.156", "Si 2.401 -1.071 2.121", "Si 1.835 -0.724 4.373", "Si -0.276 0.295 4.519", "Si -1.886 -1.082 3.510", "Si -0.222 2.355 3.396", "Si 0.358 2.026 1.144", "Si 2.471 1.011 1.037", "O 1.507 -0.961 -2.402", "O 1.557 -0.444 -3.748", "F -1.550 2.068 -4.791", "O -2.323 -0.226 -3.500", "O -0.468 -1.856 -4.742", "O 0.403 2.020 -3.386", "H -1.387 0.105 -2.135", "H -2.346 -2.319 0.614", "H 1.137 -2.775 -0.257", "H 0.750 -3.762 1.901", "H 3.741 -1.722 2.041", "H 2.855 0.142 5.027", "H 1.813 -2.027 5.095", "H -0.631 0.517 5.951", "H -3.227 -0.441 3.605", "H -1.953 -2.388 4.223", "H -1.554 3.016 3.486", "H 0.779 3.254 4.035", "H 0.382 3.335 0.428", "H 3.474 1.879 1.714", "H 2.892 0.848 -0.380", "H 0.746 -0.471 -1.999", "H 0.850 -0.984 -4.212", "H -0.692 2.071 -4.213", "H -2.275 0.604 -4.022", "H -3.266 -0.424 -3.386", "H -1.221 -1.348 -4.358", "H -0.592 -1.811 -5.702", "H 0.933 1.232 -3.666", "H 0.022 1.705 -2.535"], "saddle 1": ["O -1.935 -0.112 2.654", "Si -0.565 -0.746 1.589", "H -0.441 -1.981 2.418", "Si -1.885 -0.393 -0.349", "Si -0.533 0.018 -2.224", "Si 0.915 1.814 -1.786", "Si -0.402 3.723 -1.416", "Si -1.793 3.371 0.443", "Si -3.181 1.539 -0.042", "Si -0.427 2.999 2.318", "Si 0.878 1.076 1.988", "Si 2.240 1.487 0.123", "O 0.668 -1.561 0.374", "O 1.881 -1.973 1.062", "F -4.016 -1.319 2.669", "O 3.604 -2.343 -1.048", "O 2.024 -3.850 -2.421", "O 0.134 -3.732 -0.923", "H -1.689 0.000 3.586", "H -2.787 -1.547 -0.647", "H 0.237 -1.184 -2.645", "H -1.387 0.409 -3.384", "H 1.792 2.051 -2.973", "H -1.230 4.014 -2.621", "H 0.474 4.907 -1.181", "H -2.632 4.587 0.660", "H -3.923 1.856 -1.299", "H -4.199 1.361 1.028", "H 0.435 4.204 2.498", "H -1.265 2.882 3.544", "H 1.742 0.888 3.194", "H 3.032 2.735 0.335", "H 3.222 0.394 -0.110", "H -3.128 -0.800 2.662", "H 1.613 -2.781 1.540", "H 3.739 -1.461 -1.430", "H -0.699 -3.643 -1.415", "H 3.041 -2.191 -0.249", "H 2.390 -4.750 -2.448", "H 2.712 -3.260 -1.947", "H 0.275 -2.857 -0.413", "H 1.070 -3.829 -1.714"], "intermediate 1": ["O -1.593 -0.862 2.778", "Si -0.145 -0.875 1.665", "H 0.267 -2.130 2.353", "Si -1.359 -0.709 -0.364", "Si -0.064 0.153 -2.121", "Si 0.862 2.209 -1.467", "Si -0.907 3.720 -1.149", "Si -2.298 2.922 0.564", "Si -3.124 0.812 -0.061", "Si -1.045 2.757 2.545", "Si 0.722 1.234 2.266", "Si 2.070 2.086 0.544", "O 1.407 -1.189 0.526", "O 2.601 -1.341 1.337", "F -2.760 -2.907 3.313", "O 1.782 -3.139 -0.963", "O -0.289 -3.894 -2.357", "O 3.544 -2.267 -2.668", "H -2.223 -0.127 2.764", "H -1.961 -2.019 -0.762", "H 1.008 -0.781 -2.556", "H -0.931 0.401 -3.310", "H 1.750 2.724 -2.552", "H -1.689 3.871 -2.409", "H -0.378 5.065 -0.785", "H -3.441 3.861 0.765", "H -3.914 0.948 -1.318", "H -4.054 0.320 0.997", "H -0.538 4.110 2.912", "H -1.949 2.312 3.646", "H 1.496 1.202 3.544", "H 2.493 3.478 0.882", "H 3.314 1.294 0.353", "H -2.274 -2.042 3.083", "H 2.400 -2.128 1.881", "H 2.481 -2.818 -1.625", "H 4.398 -2.073 -2.248", "H 1.547 -2.306 -0.339", "H -1.114 -3.580 -1.950", "H 0.961 -3.406 -1.495", "H 3.223 -1.407 -2.986", "H -0.276 -3.477 -3.234"], "saddle 2": ["O 1.009 -1.463 -1.377", "Si 1.532 -0.487 0.017", "H 2.489 0.385 0.925", "Si 1.207 -2.079 1.740", "Si 1.314 -0.952 3.795", "Si -0.356 0.695 3.890", "Si -2.441 -0.371 3.711", "Si -2.587 -1.505 1.660", "Si -0.888 -3.124 1.556", "Si -2.342 0.058 -0.076", "Si -0.232 1.072 0.070", "Si -0.137 2.217 2.116", "O 3.227 -0.589 -2.289", "O 3.026 -0.055 -0.784", "F 2.903 1.338 -3.596", "O -0.450 -0.770 -3.535", "O -0.798 3.408 -3.479", "O 0.543 1.392 -4.406", "H 0.905 -2.418 -1.247", "H 2.273 -3.129 1.714", "H 1.114 -1.900 4.928", "H 2.656 -0.328 3.971", "H -0.281 1.417 5.195", "H -3.536 0.635 3.808", "H -2.615 -1.333 4.837", "H -3.922 -2.166 1.559", "H -0.978 -3.847 0.254", "H -1.104 -4.129 2.636", "H -2.517 -0.631 -1.386", "H -3.432 1.071 0.032", "H -0.092 2.073 -1.031", "H 1.151 2.955 2.243", "H -1.234 3.222 2.214", "H 2.398 -1.141 -2.336", "H 0.044 2.194 -4.027", "H 0.043 -1.025 -2.709", "H 0.103 0.523 -4.041", "H -1.378 -0.683 -3.266", "H -0.742 3.429 -2.508", "H -0.450 4.266 -3.770", "H 1.509 1.408 -4.071", "H 3.063 0.367 -2.936"], "the products' complex": ["O -1.235 -1.256 0.402", "Si -0.264 0.066 0.558", "H -0.020 1.385 2.445", "Si -0.931 1.765 -0.930", "Si -0.890 0.839 -3.086", "Si 1.274 0.073 -3.579", "Si 2.764 1.884 -3.466", "Si 2.744 2.807 -1.307", "Si 0.578 3.557 -0.800", "Si 3.392 1.171 0.246", "Si 1.930 -0.660 0.132", "Si 1.946 -1.562 -2.034", "O -2.150 -0.640 3.900", "O -0.448 0.567 2.147", "F -4.306 -0.590 2.924", "O -3.839 -0.881 0.294", "O -0.556 -3.681 1.475", "O -1.242 -3.145 4.055", "H -0.793 -2.827 1.039", "H -2.311 2.220 -0.587", "H -1.293 1.858 -4.095", "H -1.861 -0.288 -3.162", "H 1.294 -0.504 -4.955", "H 2.373 2.923 -4.459", "H 4.141 1.426 -3.802", "H 3.695 3.955 -1.244", "H 0.181 4.630 -1.754", "H 0.554 4.136 0.573", "H 3.372 1.745 1.621", "H 4.784 0.727 -0.043", "H 2.316 -1.700 1.131", "H 1.026 -2.732 -2.095", "H 3.313 -2.037 -2.387", "H -1.519 -0.184 3.289", "H -1.826 -1.585 3.971", "H -2.231 -1.124 0.340", "H -4.039 -0.048 -0.162", "H -4.092 -0.730 1.235", "H -0.981 -3.398 3.131", "H 0.402 -3.765 1.356", "H -1.927 -3.781 4.311", "H -3.326 -0.619 3.369"], "saddle 3": ["O -0.223 -1.024 1.845", "Si -0.311 -0.122 0.465", "H -1.507 0.909 0.608", "Si -0.888 -1.387 -1.427", "Si -1.084 0.066 -3.259", "Si 0.929 1.235 -3.561", "Si 2.668 -0.300 -3.924", "Si 2.880 -1.729 -2.073", "Si 0.872 -2.907 -1.767", "Si 3.379 -0.454 -0.165", "Si 1.664 1.108 0.212", "Si 1.405 2.513 -1.650", "O -3.928 1.555 2.559", "O -2.578 1.189 1.510", "F -4.251 -0.650 3.365", "O -0.908 2.441 3.124", "O -2.365 -2.390 2.508", "O 0.531 0.351 4.118", "H -1.030 -1.575 2.097", "H -2.169 -2.103 -1.164", "H -1.396 -0.723 -4.482", "H -2.203 1.020 -3.023", "H 0.801 2.141 -4.739", "H 3.946 0.433 -4.141", "H 2.382 -1.101 -5.146", "H 3.987 -2.700 -2.315", "H 0.981 -3.810 -0.588", "H 0.592 -3.742 -2.968", "H 4.670 0.261 -0.362", "H 3.513 -1.337 1.026", "H 1.919 1.897 1.450", "H 2.664 3.280 -1.859", "H 0.306 3.484 -1.393", "H -4.581 1.746 1.862", "H -0.311 3.010 2.613", "H -4.132 0.347 2.993", "H -0.324 1.750 3.529", "H -1.940 1.686 2.127", "H -3.070 -1.764 2.796", "H -2.732 -2.848 1.736", "H 1.492 0.476 4.119", "H 0.349 -0.231 3.344"]}, "run_times": ["search by a learned potential (OrbMol-v2) plus a model of solvation (42 atoms): 983 s on 32 vCPUs (AMD EPYC).", "convergence of saddles, with the descents to their ends, by B3LYP-D4 in C-PCM water, in PySCF, 5 runs (42 atoms): 1,983 to 4,619 s each on 32 vCPUs (AMD EPYC).", "relaxation of the lowest candidates by B3LYP-D4 in C-PCM water, in PySCF, 4 runs (42 atoms): 141 to 2,532 s each on 32 vCPUs (AMD EPYC, Intel Xeon).", "vibrations by B3LYP-D4 in C-PCM water, in PySCF, 20 runs (27 to 42 atoms): 805 to 2,494 s each on 32 vCPUs (AMD EPYC, Intel Xeon).", "def2-TZVPD single points in PySCF, in four functionals in SMD water, and in ωB97M-V also in C-PCM and a vacuum, 7 runs (42 atoms): 878 to 1,854 s each on 16 vCPUs (AMD EPYC, Intel Xeon).", "search by a learned potential (OrbMol-v2) plus a model of solvation, 3 runs (15 to 28 atoms): 56 to 381 s each on 16 vCPUs (AMD EPYC).", "relaxation of the lowest candidates by B3LYP-D4 in C-PCM water, in PySCF, 2 runs (27 to 28 atoms): 231 to 405 s each on 16 vCPUs (AMD EPYC).", "relaxation of the lowest candidates by B3LYP-D4 in C-PCM water, in PySCF, 3 runs (3 to 15 atoms): 17 to 128 s each on 4 vCPUs (AMD EPYC).", "vibrations by B3LYP-D4 in C-PCM water, in PySCF, 3 runs (3 to 15 atoms): 7 to 336 s each on 4 vCPUs (AMD EPYC).", "search by a learned potential (OrbMol-v2) plus a model of solvation, 2 runs (3 to 4 atoms): 10 to 60 s each on 4 vCPUs (AMD EPYC).", "def2-TZVPD single points in PySCF, in four functionals in SMD water, and in ωB97M-V also in C-PCM and a vacuum, 2 runs (27 to 28 atoms): 688 to 810 s each on 8 vCPUs (AMD EPYC, Intel Xeon).", "def2-TZVPD single points in PySCF, in four functionals in SMD water, and in ωB97M-V also in C-PCM and a vacuum, 3 runs (3 to 15 atoms): 18 to 166 s each on 4 vCPUs (AMD EPYC)."]}